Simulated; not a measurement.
{"formula": "WB4", "space_group": "P6_3/mmc", "property": "the elastic constants, and the bulk, shear and Young's moduli", "method": {"name": "small strains, starting from the crystal as relaxed in r²SCAN", "program": "VASP 6.6.1", "run_in": "r²SCAN", "as_run": ["VASP strained the relaxed crystal, in r²SCAN."], "in_general": "The cell is strained slightly along each independent direction, its atoms are relaxed, and the elastic constants are read from the stresses, in the ground state's own method and magnetic order. The moduli are Hill's means for a dense polycrystal at 0 K. They say how a perfect crystal gives at first, and nothing of when it yields or breaks. Our DFT code, VASP or ABINIT gives the forces and stresses, and our own scripts fit the constants to them. Outside our DFT code they also relax the atoms, and they correct VASP's stress for its cutoff.", "caveats": ["Two compounds called WB₄ have this group. This is the stoichiometric one, made under high pressure, and a model of the usual one, which is about WB₄.₂, is calculated apart."]}, "notes": ["VASP strained the relaxed crystal, in r²SCAN."], "structure": {"cell": {"a": 2.95, "c": 10.952}, "sites": [["W", "2c", "1/3", "2/3", 0.25], ["B", "4f", "1/3", "2/3", 0.0457], ["B", "4f", "1/3", "2/3", 0.6112]], "relaxed_in": "r²SCAN", "starting_structure": "a calculated one from the Open Quantum Materials Database"}, "values": {"bulk_modulus_in_GPa": 306, "shear_modulus_in_GPa": 230, "Young's_modulus_in_GPa": 551}, "notes_on_the_results": {"notes": ["Elastic constants in GPa (atoms relaxed under strains of about 2%, x along a and y in the plane of a and b): C₁₁ = 584, C₁₂ = 115, C₁₃ = 102, C₃₃ = 1017, C₄₄ = 173.", "A polycrystal, by Hill's mean: bulk modulus 306 GPa, shear modulus 230 GPa, Young's modulus 551 GPa, Poisson's ratio 0.20."]}, "run_times": {"this_calculation": ["The learned potential PET-OMat, finite-difference Hessian to precondition DFT's relaxation, 4 runs (10 atoms): 8 to 10 s each on 4 vCPUs (AMD EPYC), summing to 36 s.", "VASP, r²SCAN relaxation in a fixed cell for the elastic constants, 2 runs (10 atoms, 2,166 k-points, 3 steps): 2.0 to 3.5 min each on 16 vCPUs (AMD EPYC).", "VASP, r²SCAN relaxation in a fixed cell for the elastic constants, 2 runs (10 atoms, 2,166 k-points, 5 steps): 12 to 13 min each on 32 vCPUs.", "Together these used 15 vCPU-hours."]}}